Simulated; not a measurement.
{"what": "The least recoil energy that knocks InBr off a surface, as in sputtering and in the ion step of plasma atomic layer etching", "surface": "a rearranged form of amorphous InGaZnO₄ with OH, then modified (OH replaced by Br: 1 in the cell, or 0.9 per nm²)", "kick": "It's given to the group InBr, led by its In, along the outward normal. All its atoms get the same velocity, whereas a real collision usually hits one. Of a recoil of the In alone, only 59% would be the motion of the group as a whole, so its threshold could be quite different.", "series": "Other records change the material, its ending, the modifier, its coverage, the kicked atoms or the angle.", "method": "Born–Oppenheimer molecular dynamics in plane-wave PAW DFT, with r²SCAN in VASP, a cutoff of 400 eV and no dipole correction. It has Γ alone, Gaussian smearing of 0.08 eV, whose free energy it follows, and the PAW files Br, Ga_d, H, In_d, O and Zn.", "search": "The kicked atoms are given one common velocity, and the rest start still, at 0 K. Velocity Verlet moves them on VASP's forces, with no thermostat and a time step that keeps each move under about 0.1 Å. As bonds stretch, the electrons are solved again from spin-polarised starts, and a lower state is taken. A trial near the threshold then goes back to about where that state became the lower. The energy that it still gains is added to the outward motion of the kicked atoms and their ligands. A trial ends once the leading atom has turned back, or has come clear, with whatever it carries, by 2.5 Å more than the covalent radii's sum and at least 4 Å, or by 0.8 Å less once it's over the whole slab and pulled by under 0.2 eV/Å. One that does neither in 1.6 ps or 700 steps, or that nears the slab's next image, counts as not leaving. One that is clear counts as leaving if it has energy to spare. That is its kinetic energy along the normal, less the binding that remains and the numerical drift of the total energy, of which a hot molecule, or one with atoms that weren't kicked, is charged only its rise's share. The binding comes from the slab and the fragment calculated apart, each neutral and as it stands. Kicks are tried until one that takes it off and one that doesn't lie within 6%. That assumes that a stronger kick never does less, which can fail where the atom runs into others or can take them with it. Where that seemed likely, a weaker kick was tried too.", "limits": "This is one site and one direction, and counts only the first flight. What leaves is taken to be neutral, and the electrons stay in their lowest state that was found. Their total spin is free to change, which a real flight may be too quick for, and would then cost more. There are no vibrations, which would spread the threshold, and no spin–orbit coupling, which would lower it for a heavy open-shell atom. It isn't the ion energy at which sputtering begins, since an ion passes on only part of its energy, and that has to be turned outwards.", "check_against_measurements": "Three thresholds in r²SCAN were checked against electron-beam damage. A threshold's largest part is the energy to free an atom, which was checked by 24 elements' cohesive energies, without zero-point or spin–orbit terms. In r²SCAN those are a mean of 0.36 eV (6%) off, and the differences between elements 0.51 eV (25%), of which 94% have the right sign. The three thresholds meet the marks that were set beforehand, and those differences miss theirs, of 20%. Neither check has a surface of this sort, so it's unchecked.", "slab": "Ga₁₂In₁₂Zn₁₂BrH₁₃O₅₄, over 116 Å². The slab was cut from a glass that the learned potential PET-MAD-S 1.6 quenched from the melt, and that r²SCAN+rVV10 relaxed to zero stress. Its lower part is held, and carries three split water molecules. That potential placed the water, and annealed the slab, and r²SCAN+rVV10 then chose among several forms. This is one patch of 1.2 nm² of one glass, whose sites differ from each other and from other patches'. All that, and any count in its name, describes the surface as it was first made. A further search with nothing added, on learned potentials and then in DFT, found a rearranged form, which is the start here. Its energy against the first, in eV a cell, is -0.44 in r²SCAN+rVV10, -0.20 in RPBE and -0.43 in rev-vdW-DF2. Back bonds broken: 3 Ga–O, 2 In–O and 1 Zn–O. New ones: 2 In–O, 1 Ga–O and 1 Zn–O. A real surface needn't have this form. The modified layer is the lowest, in r²SCAN+rVV10 in our DFT code, of those that learned potentials proposed after 4,836 trial structures. A plasma leaves a layer that is less ordered, and often thicker. Its lattice is r²SCAN+rVV10's, from our DFT code. Its free atoms were relaxed in r²SCAN in VASP, to a largest force of 0.04 eV/Å.", "threshold_in_r²SCAN": {"eV": 9.26, "between_eV": [9.012, 9.507], "found": "as the middle of those two kicks, to within 2.7%", "the_In_leaves_just_above_it_as": "InBr(OH)₂", "note": "After a kick of 9.012 eV, InBr(OH)₂ turns back, with any bonds to the slab stretched far or broken. It then still has 0.5 eV of sideways motion, and wasn't followed further, so it might bounce off, and a kick under this threshold remove it in the end."}, "the_kicked_atoms": {"about": "In r²SCAN, before the kick. Bonds are judged by distance, up to 1.25 times the covalent radii's sum, but none is counted between a compound's cations, and only one for an H on a non-metal. Bader's charges scatter by about 0.1 e between like atoms.", "kicked_mass_Da": 194.7, "depth_of_the_In_under_the_highest_atom_Å": 2.07, "bonds_to_the_rest_Å": {"In–O": [2.19, 2.2, 2.21, 2.23, 2.29]}, "bonds_within_the_group_Å": {"In–Br": [2.57]}, "in_the_way": "Going straight, a kicked In would pass 2.00 Å from O 91. They're 2.23 Å apart at rest, and their covalent radii sum to 2.08. That atom is carried off too.", "Bader_charges_e": {"the_kicked_In": 1.86, "the_whole_group": 1.26, "mean_of_the_atoms_that_hold_it": {"O": -1.29}}, "the_slab's_gap_on_these_k_points_eV": 2.0}, "frozen_removal_energy": {"about": "The energy to take the kicked atoms far away with every atom frozen, theirs and the slab's, as single points on the r²SCAN structure. The slab and the free atoms are each neutral, and each the lowest that a few starting spins led to. The other methods start from r²SCAN's electronic states, and only rVV10 has long-range dispersion. Nothing relaxes, so it's more than a desorption energy.", "eV": {"r²SCAN": 8.35, "r²SCAN+rVV10": 8.75, "PBEsol": 7.91, "RPBE": 6.23, "HSE06": 8.53}, "the_methods": "agree that it costs energy", "spread_eV": 2.52, "spread_%_of_r²SCAN's": 30.2, "moments_in_r²SCAN_μB": {"free InBr": 0, "the slab that is left": 2.0}}, "trials_in_r²SCAN": [{"kick_eV": 8.542, "outcome": "the In was still attached when the time ran out", "after_fs": 1049, "steps_calculated": 701, "highest_rise_of_the_group's_centre_Å": 3.87, "drift_of_the_total_energy_%_of_the_kick": 18.0}, {"kick_eV": 9.012, "outcome": "the In turned back, while still moving fast sideways", "after_fs": 1020, "steps_calculated": 680, "highest_rise_of_the_group's_centre_Å": 4.97, "drift_of_the_total_energy_%_of_the_kick": 16.2}, {"kick_eV": 9.507, "outcome": "InBr(OH)₂ leaves", "after_fs": 591, "steps_calculated": 394, "highest_rise_of_the_group's_centre_Å": 5.52, "binding_that_remains_eV": 0.02, "spare_eV": 0.24, "drift_of_the_total_energy_%_of_the_kick": 8.4}, {"kick_eV": 10.03, "outcome": "InBr(OH)₂ leaves", "after_fs": 418, "steps_calculated": 279, "highest_rise_of_the_group's_centre_Å": 5.29, "binding_that_remains_eV": 0.09, "spare_eV": 0.55, "drift_of_the_total_energy_%_of_the_kick": 4.9}, {"kick_eV": 10.58, "outcome": "InBr(OH)₂ leaves", "after_fs": 346, "steps_calculated": 231, "highest_rise_of_the_group's_centre_Å": 5.29, "binding_that_remains_eV": 0.02, "spare_eV": 1.06, "drift_of_the_total_energy_%_of_the_kick": 4.3}, {"kick_eV": 11.99, "outcome": "InBr(OH)₂ leaves", "after_fs": 251, "steps_calculated": 169, "highest_rise_of_the_group's_centre_Å": 4.98, "kinetic_energy_along_the_normal_eV": 2.57, "binding_that_remains_eV": 0.16, "spare_eV": 2.31, "drift_of_the_total_energy_%_of_the_kick": 2.4}], "the_slowest_flight_that_left": {"about": "In r²SCAN, after the kick of 9.507 eV. The rise, the kinetic energy and the pull are along the normal, for the centre of mass of the kicked atoms with any ligands that hung on them, less any that have broken away. Their moment is that within the PAW spheres, which hold only part of it.", "columns": ["fs", "rise_Å", "kinetic_energy_eV", "the_cell's_potential_energy_eV", "pull_back_eV_per_Å", "moment_μB"], "rows": [[17.8, 0.53, 8.43, 0.94, 3.2, 0.0], [35.8, 1.03, 6.84, 2.1, 3.14, 0.0], [55.3, 1.51, 5.35, 3.2, 3.16, 0.0], [79.3, 2.01, 3.72, 4.31, 3.29, 0.0], [109.3, 2.52, 2.04, 5.78, 3.52, 0.0], [154.3, 3.0, 0.7, 6.61, 0.88, 0.0], [223.3, 3.5, 0.43, 6.88, -1.24, 0.0], [295.3, 4.01, 0.55, 6.25, 0.22, 0.0], [376.3, 4.5, 0.24, 7.29, 1.23, 0.0], [487.3, 5.01, 0.23, 6.97, -0.44, 0.0], [586.3, 5.5, 0.22, 7.14, -0.73, 0.0]], "hardest_pull_eV_per_Å": 3.55, "at_a_rise_of_Å": 2.56, "as_InBr(OH)₂_comes_clear": {"angle_from_the_normal_deg": 33, "kinetic_energy_of_its_sideways_motion_eV": 0.16, "kinetic_energy_of_its_rotation_and_vibration_eV": 0.82, "kinetic_energy_of_the_slab_eV": 1.77, "largest_move_of_an_atom_of_the_slab_Å": 1.47}}, "tests_of_the_method": {"The frozen removal energy in r²SCAN on a shifted 2×2 mesh": {"eV": 8.39, "difference_eV": 0.03, "difference_%": 0.4}}, "structure": {"about": "In Å, with atoms counted from 0.", "cell": [[10.829, 0.0, 0.0], [0.318, 10.751, 0.0], [0.0, 0.0, 25.9]], "symbols": ["O", "O", "Zn", "Zn", "O", "In", "In", "O", "O", "O", "Zn", "O", "O", "In", "Ga", "Ga", "O", "O", "O", "O", "O", "Zn", "O", "In", "In", "O", "O", "O", "O", "In", "O", "In", "Zn", "O", "Ga", "Zn", "In", "O", "Zn", "O", "O", "H", "H", "O", "H", "H", "O", "H", "H", "In", "O", "O", "O", "O", "Ga", "O", "O", "Zn", "O", "O", "Ga", "O", "O", "O", "Ga", "Ga", "In", "Zn", "Zn", "In", "In", "Ga", "O", "O", "O", "Ga", "O", "O", "Zn", "Zn", "O", "O", "O", "O", "Ga", "Ga", "Ga", "O", "O", "O", "O", "O", "H", "O", "O", "O", "H", "H", "O", "H", "Br", "H", "H", "H"], "positions": [[8.868, 9.608, 3.05], [4.489, 2.702, 5.114], [3.717, 7.121, 3.902], [6.086, 3.032, 4.03], [6.423, 4.947, 3.963], [3.377, 4.463, 5.578], [2.622, 1.39, 5.402], [1.716, 3.176, 5.243], [3.888, 10.652, 4.162], [0.259, 7.92, 5.051], [0.766, 6.134, 4.088], [2.601, 5.678, 4.016], [10.501, 5.272, 5.447], [7.698, 0.346, 4.124], [4.83, 9.322, 5.173], [9.493, 8.29, 4.071], [5.386, 7.717, 4.442], [3.435, 8.628, 6.243], [8.09, 4.944, 6.619], [6.345, 10.305, 5.376], [8.415, 7.617, 5.45], [1.709, 9.127, 5.236], [9.246, 10.39, 5.787], [6.727, 6.307, 5.645], [10.23, 7.105, 6.838], [7.258, 2.042, 5.269], [2.184, 5.177, 7.183], [3.678, 0.929, 7.12], [9.913, 2.411, 6.734], [0.573, 3.853, 6.89], [4.987, 5.459, 6.582], [7.68, 9.351, 6.783], [4.381, 7.154, 7.381], [0.994, 0.127, 5.881], [10.218, 0.599, 6.681], [8.079, 2.971, 6.749], [5.629, 1.426, 6.6], [6.286, 7.765, 7.385], [2.419, 8.978, 7.968], [6.467, 2.804, 7.964], [10.09, 6.826, 2.95], [9.985, 6.903, 2.0], [9.552, 5.044, 5.396], [6.706, 1.677, 2.732], [6.159, 1.301, 2.038], [6.772, 5.285, 3.134], [2.513, 8.651, 3.381], [1.832, 8.44, 2.737], [3.297, 10.146, 3.561], [2.382, 5.447, 9.249], [0.558, 8.534, 7.806], [3.354, 7.423, 8.948], [10.409, 5.439, 8.217], [7.145, 5.696, 9.223], [10.277, 9.285, 9.108], [8.769, 8.268, 8.458], [6.63, 0.119, 8.019], [5.771, 4.602, 8.207], [2.838, 10.252, 9.319], [1.446, 2.235, 8.166], [2.884, 1.228, 8.768], [9.887, 0.314, 8.553], [3.465, 1.927, 10.396], [8.826, 3.02, 9.375], [8.79, 4.892, 8.881], [7.092, 7.524, 9.056], [7.346, 1.438, 9.428], [4.157, 8.642, 10.264], [9.455, 0.64, 12.051], [1.941, 2.583, 11.967], [10.721, 2.178, 9.505], [4.664, 3.311, 10.728], [8.269, 8.132, 11.958], [0.467, 1.127, 11.241], [10.222, 6.526, 12.831], [7.833, 3.779, 11.647], [7.972, 0.06, 10.904], [1.06, 3.908, 10.437], [10.246, 8.425, 12.434], [1.781, 10.169, 11.03], [6.43, 2.799, 10.906], [6.103, 8.561, 10.192], [9.154, 5.102, 10.892], [11.074, 8.943, 10.711], [8.418, 6.352, 12.328], [7.104, 9.474, 11.49], [0.144, 5.257, 11.563], [7.214, 5.094, 12.758], [3.708, 3.868, 12.252], [1.371, 6.461, 10.793], [14.01, 9.112, 11.85], [0.473, 3.941, 12.959], [0.564, 4.312, 13.847], [4.285, 4.575, 9.473], [5.777, 10.06, 12.575], [9.957, -0.656, 13.389], [1.069, 7.396, 10.67], [10.77, -0.403, 13.851], [8.949, 2.513, 12.468], [9.73, 2.979, 12.841], [2.37, 1.127, 14.036], [5.931, 10.917, 12.991], [3.821, 9.577, 12.422], [4.159, 3.978, 13.098]], "held_atoms": [0, 1, 2, 3, 4, 5, 6, 7, 8, 9, 10, 11, 12, 13, 14, 15, 16, 17, 18, 19, 20, 21, 22, 23, 24, 25, 26, 27, 28, 29, 30, 31, 32, 33, 34, 35, 36, 37, 38, 39, 40, 41, 42, 43, 44, 45, 46, 47, 48], "kicked_atoms": [69, 100], "direction_of_the_kick": [0, 0, 1], "moves_of_over_0.2_Å_by_the_end_of_the_trial_at_9.507_eV": {"In 49": [0.12, -0.21, 0.06], "O 58": [-0.19, 0.12, -0.1], "O 59": [0.03, 0.22, 0.27], "O 62": [0.4, -0.28, -0.16], "O 63": [0.24, -0.03, 0.37], "Ga 64": [0.22, -0.03, 0.18], "In 66": [0.67, -0.21, -0.17], "Zn 67": [0.09, 0.29, -0.19], "Zn 68": [0.26, -0.08, 0.36], "In 69": [-1.33, -0.49, 6.34], "In 70": [0.44, 0.2, 0.7], "Ga 71": [0.34, -0.38, -0.47], "O 72": [0.11, -0.23, 0.07], "O 73": [0.23, -0.05, 0.48], "O 74": [0.24, -0.11, 0.16], "O 76": [0.47, -0.25, -0.06], "O 77": [0.3, 0.23, 0.38], "Zn 79": [0.26, 0.18, 0.17], "O 80": [0.17, -0.28, 0.07], "O 82": [0.22, 0.04, 0.13], "O 83": [0.25, 0.0, 0.08], "Ga 84": [0.25, -0.23, 0.19], "Ga 85": [0.27, -0.08, -0.08], "Ga 86": [0.28, 0.3, -0.03], "O 87": [0.21, -0.19, 0.03], "O 88": [-2.53, -3.24, 7.41], "O 89": [0.1, 0.11, -0.24], "O 90": [0.45, 0.27, -0.05], "O 91": [-0.94, -2.79, 4.0], "H 92": [-1.43, -2.53, 2.5], "O 94": [0.43, 0.05, 0.05], "O 95": [0.07, -0.19, 0.26], "H 96": [0.21, 0.16, -0.21], "H 97": [-1.21, -0.56, 0.63], "O 98": [0.08, -0.13, 0.17], "H 99": [-0.25, -0.14, 0.52], "Br 100": [-1.32, 3.35, 4.34], "H 101": [0.43, 0.15, -0.36], "H 102": [0.55, 0.29, -0.21], "H 103": [-3.75, -3.94, 6.66]}}, "run_times": ["r²SCAN relaxation in VASP (104 atoms): 1,250 s on 32 vCPUs (Intel Xeon).", "single point in VASP (r²SCAN), 8 runs (98 to 104 atoms): 128 to 1,658 s each on 32 vCPUs (AMD EPYC, Intel Xeon).", "single points of a free atom or molecule in VASP, in several spin states (r²SCAN), 5 runs (2 to 6 atoms): 66 to 412 s each on 16 vCPUs (AMD EPYC, Intel Xeon).", "a leg of a r²SCAN trajectory in VASP, 28 runs (104 atoms): 620 to 5,343 s each on 32 vCPUs (AMD EPYC, Intel Xeon).", "single points in VASP (r²SCAN, r²SCAN+rVV10, PBEsol, RPBE), 2 runs (102 to 104 atoms): 340 to 2,078 s each on 32 vCPUs (AMD EPYC, Intel Xeon).", "single points of a free atom or molecule in VASP, in several spin states (r²SCAN, r²SCAN+rVV10, PBEsol, RPBE) (2 atoms): 106 s on 16 vCPUs (AMD EPYC).", "r²SCAN single point in VASP, with Bader's charges by critic2 (104 atoms): 160 s on 32 vCPUs (AMD EPYC).", "single points in VASP (r²SCAN, HSE06), 2 runs (102 to 104 atoms): 805 to 2,118 s each on 32 vCPUs (AMD EPYC, Intel Xeon).", "single points of a free atom or molecule in VASP, in several spin states (r²SCAN, HSE06) (2 atoms): 59 s on 16 vCPUs (AMD EPYC)."]}